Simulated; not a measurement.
{"fragment": "SiH3F", "formula": "SiH3F", "face": "Ir(211)", "about": "Part of a network of reactions for the thermal atomic layer deposition of Ir on itself. The slab was cut from the crystal at rev-vdW-DF2's lattice (a = 3.859 Å), and is 8.5 Å thick, with its lowest 50% of atoms held. It has (111) terraces three atoms wide, between (100) steps. In rev-vdW-DF2's tests of this slab with Cl, CO and an adatom, a finer k-mesh than the energies' moved an energy of adsorption by up to 0.008 eV (0.4%), a wider cell (where the site was the same) by 0.009 eV (0.5%), and more held layers by 0.02 eV (1.2%), where the percentages are of those energies' mean size.", "method": "Plane-wave PAW DFT. rev-vdW-DF2 made the structures and vibrations, from starts that learned potentials proposed, and r²SCAN+rVV10, optB88-vdW and RPBE are single points on those structures. optB88-vdW is close kin to rev-vdW-DF2, so their agreement shows little, and RPBE has no dispersion, so it binds large fragments too weakly. A star marks what is adsorbed. Each fragment is alone in its cell on a clean face, where a film that grows is crowded and rough. Energies are electronic, with no zero-point energy unless they say so. The slab is Ir72, with its lowest 36 atoms held, in a cell of 1.09 nm² by 25 Å, with a dipole correction. Its k-mesh is 2×2 shifted for structures and 3×3 shifted for energies, which are extrapolated from a Gaussian smearing of 0.2 eV. Each energy had a search for lower electronic states. rev-vdW-DF2's also tested for a magnet, and the other methods have spin only where it found one. Free molecules and solids were relaxed in rev-vdW-DF2 too, in cells and meshes of their own, and each method has one cutoff for them and the slab. Atoms count as bonded within 1.22 times the sum of their covalent radii plus 0.1 Å, and hollows of different stacking aren't told apart. Wavenumbers are with the slab held still, so by the reduced mass the stretch of a bond to one of its atoms is too low, by up to about half where that atom is much the lighter.", "search": "The learned potential PET-MAD relaxed 40 starts, which were made by bringing the free molecule down onto the face, so a form that lies behind a barrier isn't among them. It then tried 16 changes to the lowest. Another learned potential relaxed 96 more starts. DFT relaxed 3 of the proposed structures.", "known_errors": ["Against 9 binding energies of H, O and small molecules on Ru, Rh and Ir, derived from measurements, the mean absolute error was 0.33 eV (29% of the mean size) in rev-vdW-DF2, 0.49 (43%) in r²SCAN+rVV10, 0.33 (29%) in optB88-vdW and 0.29 (25%) in RPBE. In rev-vdW-DF2, all of them were too strong. RPBE's error is mostly that of NH₃ and two alkanes, which it binds too weakly or not at all. In rev-vdW-DF2, 7 differences between them of over 0.2 eV (0.61 on average) were 25% off, and 100% had the right sign. So rev-vdW-DF2 missed our pass mark (0.2 eV and 25%, with differences under 50% off and 85% right in sign). Trends between faces are barely tested. No measured case had a halogen, a precursor or a large ligand, or was on Mo or a compound.", "A random 75 early fragments were searched again, about three times as hard and from another seed. In rev-vdW-DF2 that found a state over 0.1 eV lower (3% of a mean formation energy) in 6 of them, by at most 0.8 eV. The larger ones among them had had about 50 to 65 starts on PET-MAD, where later ones have 112."], "first_starts_that_became_something_else_on_PET-MAD": {"SiHF* + 2 H*": 24, "SiH2F* + H*": 10, "SiF* + 3 H*": 5}, "adsorption_energy_eV": {"reaction": "SiH3F(g) → SiH3F*", "rev-vdW-DF2": -0.33, "r²SCAN+rVV10": -0.46, "optB88-vdW": -0.39, "RPBE": 0.18, "range": "0.64 eV, 188% of their mean size (0.13 eV without RPBE)", "signs": "differ, but only by RPBE's"}, "formation_energy_eV": {"reaction": "HF(g) + SiH4(g) → SiH3F* + H2(g)", "rev-vdW-DF2": -1.43, "r²SCAN+rVV10": -1.62, "optB88-vdW": -1.56, "RPBE": -0.8, "range": "0.82 eV, 61% of their mean size (0.19 eV without RPBE)", "signs": "agree"}, "desorption": {"about": "Whole, by detailed balance with an ideal gas, assuming that every collision sticks with no barrier, on 15 sites a nm². It may react sooner. The adsorbate's atoms vibrate harmonically on a rigid slab, with imaginary modes and those under 50 cm⁻¹ raised to that, which understates the entropy of what is loosely bound.", "°C": [200, 300, 400], "rev-vdW-DF2_zero_point_change_on_adsorbing_eV": 0.02, "free_energy_of_adsorption_at_10_Pa_eV": {"rev-vdW-DF2": [0.72, 0.92, 1.12], "r²SCAN+rVV10": [0.58, 0.79, 0.99], "optB88-vdW": [0.65, 0.86, 1.06]}, "log10_rate_constant_per_s": {"rev-vdW-DF2": [11.7, 12.1, 12.4], "r²SCAN+rVV10": [10.3, 10.9, 11.4], "optB88-vdW": [11.0, 11.6, 11.9], "range": [1.4, 1.2, 1.0]}, "unbound_at_this_structure_or_too_weakly_bound_for_a_rate_in": ["RPBE"]}, "in_rev-vdW-DF2": {"bonded": "no bond to the slab", "bonds_to_the_slab_Å": "none, and the nearest contact is 2.67 Å", "own_bonds_Å": {"F1–Si2": 1.64, "Si2–H3": 1.49, "Si2–H4": 1.49, "Si2–H5": 1.49}, "bader_charge_e": -0.02, "bader_charges_e": {"F1": -0.86, "Si2": 2.8, "H3": -0.65, "H4": -0.65, "H5": -0.65}, "work_function_eV": {"clean": 5.53, "with_it": 5.21}, "largest_move_of_a_slab_atom_Å": 0.02, "wavenumbers_cm-1": "30 35 56 67 90 148 682 684 765 902 922 927 2166 2180 2191", "structure_Å": "F1 0.00 0.00 2.47; Si2 1.01 1.26 2.73; H3 0.40 2.47 2.10; H4 1.12 1.40 4.20; H5 2.32 0.93 2.11"}, "doubts": ["Some of these results are doubtful; see the notes after them."], "notes_on_the_results": {"doubts": ["In DFT 2 of its 3 starts didn't stay whole, and the lowest of those became SiHF* + 2 H*, so this minimum may be a high and short-lived one, whose energy is no guide to how strongly the face binds it."]}, "run_times": ["a search for a fragment's poses with the learned potential PET-MAD (77 atoms): 276 s on 16 vCPUs (AMD EPYC).", "relaxations with a learned potential, and not DFT (77 atoms): 21 s on one shared H100.", "rev-vdW-DF2 relaxation of a slab, 4 runs (72 to 77 atoms): 37 to 1,183 s each on 16 vCPUs (AMD EPYC, Intel Xeon).", "rev-vdW-DF2 single point on a slab, with a search for lower electronic states, 3 runs (72 to 77 atoms): 23 to 600 s each on 16 vCPUs (AMD EPYC, Intel Xeon).", "r²SCAN+rVV10 single point on a slab, with a search for lower electronic states, 2 runs (72 to 77 atoms): 120 to 210 s each on 16 vCPUs (AMD EPYC).", "optB88-vdW single point on a slab, with a search for lower electronic states, 2 runs (72 to 77 atoms): 48 to 115 s each on 16 vCPUs (AMD EPYC, Intel Xeon).", "RPBE single point on a slab, with a search for lower electronic states, 2 runs (72 to 77 atoms): 37 to 40 s each on 16 vCPUs (AMD EPYC).", "rev-vdW-DF2 force constants of an adsorbate by finite differences in the DFT code (77 atoms): 476 s on 16 vCPUs (AMD EPYC)."]}